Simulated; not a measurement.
{"formula": "Mn2CoSi", "space_group": "F-43m", "property": "orbital make-up of the electronic states", "method": {"name": "r²SCAN, with Löwdin's projections of the states", "program": "our DFT code", "known_error": "In our tests on 61 crystals, our DFT code and VASP agreed within 0.05 eV on a centre and 1 point on a share nine times in ten, but another choice of orbitals often changes a share by 10 to 60% of itself, and typically moves a centre by 0.1 eV, or by 0.3 for an early metal's d and 0.7 for a metal's p."}, "notes": ["Our DFT code projects the states on free atoms' orbitals, made orthogonal by Löwdin's method, and our own script averages over energy, so counts and shares are approximate.", "A shell's centre is the mean energy of the middle 80% of its filled states, over all its element's atoms, and its marks are the means around their 10% and 90% points. Its count includes its share of the bonds, so a formally empty shell has one too.", "Energies are from the Fermi level, and states are counted down to −12 eV, or −17 for Si 3p. A shell may have gaps between its marks, so its centre is a mean and needn't be a level. Weight in a distant band can pull a mark far out, and the centre too.", "Densities of states are of both spins, and are converged to about 5%, except beside narrow peaks and in dips. Those at the Fermi level are averaged over about 0.1 eV, so beside a steep edge they take in its tail.", "The rest of the states lies in shells that aren't named, such as most elements' outer s, or in no orbital, as between the atoms. Most metals' empty p shells aren't projected on, so their neighbours' counts and shares take in part of that weight.", "The remaining notes are on the crystal's structure and ground state.", "r²SCAN puts the magnetic metals Cr, Fe and Co too low in energy beside many of their compounds, so one that has been made can seem unstable, most of all where that element is among its competing phases.", "r²SCAN can give a metal moments that are too large, or that the real one lacks, and can choose the wrong order.", "r²SCAN's large moments on Mn made several metals' volumes over 5% too large in our tests."], "structure": {"cell": {"a": 5.637}, "sites": [["Mn", "4a", 0, 0, 0], ["Mn", "4c", 0.25, 0.25, 0.25], ["Co", "4b", 0.5, 0.5, 0.5], ["Si", "4d", 0.75, 0.75, 0.75]], "relaxed_in": "r²SCAN", "starting_structure": "a calculated one from the Materials Project"}, "values": {"filled_shells": {"Mn 3d": {"electrons_per_atom": 5.9, "centre_eV": -2.78, "lower_mark_eV": -5.2, "upper_mark_eV": -1.0}, "Co 3d": {"electrons_per_atom": 7.9, "centre_eV": -2.7, "lower_mark_eV": -4.8, "upper_mark_eV": -1.3}, "Si 3p": {"electrons_per_atom": 3.2, "centre_eV": -4.9, "lower_mark_eV": -7.0, "upper_mark_eV": -1.9}}, "states_at_the_fermi_level_per_eV_per_atom": 0.46, "mean_states_per_eV_per_atom_in_ranges_from_the_fermi_level": {"−1.5 to 0 eV": 0.59, "−0.3 to 0 eV": 0.41, "0 to 0.3 eV": 0.51, "0 to 1.5 eV": 0.84}, "shares_at_the_fermi_level_percent": {"Mn 3d": 77, "Co 3d": 10, "Si 3p": 7, "the rest": 6}, "states_at_the_fermi_level_per_eV_per_atom_of_its_element": {"Mn 3d": 0.7, "Co 3d": 0.18, "Si 3p": 0.13}}, "ground_state": {"method": "r²SCAN", "program": "our DFT code", "energy_above_hull_meV_per_atom": 71, "magnetic_order": "ferrimagnetic"}, "notes_on_the_results": {"notes": ["Within 1.5 eV of the Fermi level the density of states, per eV and atom and averaged over about 0.1 eV, is highest (1.53) at the lower end of that range. Within 1.5 eV of the Fermi level it is lowest (0.20) at −0.45 eV."]}, "run_times": {"this_property": ["Our DFT code, r²SCAN single point with density of states (4 atoms, 11×11×11 k-mesh, 20×20×20 k-mesh for the density of states, spin-polarised): 42 s on 4 vCPUs (AMD EPYC)."]}}